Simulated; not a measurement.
{"formula": "BaYNi2P2", "space_group": "P-3m1", "property": "optical response and colour of a metal", "method": {"name": "r²SCAN", "program": "dft", "known_error": "In our tests on 21 metals, its reflectance near 633 nm missed the measured one by 4 percentage points in the median, but by 19 to 28 in copper, TiN and AuAl₂, and in an earlier test by 38 in VN."}, "notes": ["The spectrum is that of independent particles, without local fields or spin–orbit coupling. The free electrons' damping isn't calculated, but taken as 0.1 eV. The transitions between bands are smeared by 0.1 eV, and their lifetimes, which would smooth peaks and dips, are left out.", "A reflectance is a flat surface's at normal incidence, and the colour is that of its mirror reflection in daylight. They and ε are means over polarisations. The film is free-standing and has that mean ε, and the sunlight is AM1.5G. The sphere is far smaller than the wavelength, and a value for a range is a mean over photon energy.", "The lowest plasmon is taken as the first energy at which ε₁ rises through zero with an ε₂ under 2, or under 5 if that zero is sharp. The strongest peak of energy loss can lie far higher. Over 8 eV ε₁ often grazes zero, so the plasmon can be many eV wide, and another zero could have counted. Its energy hasn't been tested against measurement."], "structure": {"cell": {"a": 3.926, "c": 8.663}, "sites": [["Ba", "1a", 0, 0, 0], ["Y", "1b", 0, 0, 0.5], ["Ni", "2d", "1/3", "2/3", 0.2786], ["P", "2d", "1/3", "2/3", 0.7181]], "relaxed_in": "r²SCAN", "starting_structure": "a guess, made by putting other elements into a known structure and scaling its cell"}, "values": {"unscreened_plasma_energy_of_free_electrons_eV": 3.74, "least_unscreened_plasma_energy_over_polarisations_eV": 1.55, "polarisation_of_plasmon_and_onset": "across c", "lowest_plasmon_eV": 12.96, "interband_onset_eV": null, "reflectance_percent": {"450 nm": 30, "550 nm": 35, "633 nm": 52, "650 nm": 53}, "permittivity_at_633_nm": {"ε1": -0.97, "ε2": 9.0}, "interband_ε2": {"0.5 eV": 34, "0.75 eV": 29, "1 eV": 14, "1.25 eV": 15, "1.5 eV": 17, "2 eV": 8.7, "3 eV": 5.2, "5 eV": 6.6}, "plasmonic_quality_−ε1/ε2_at_633_nm": 0.11, "colour_CIELAB": {"L*": 69, "a*": 11, "b*": 11, "C*": 15}, "sunlight_absorbed_by_an_opaque_piece_percent": 51, "daylight_through_a_10_nm_film_percent": 49, "width_of_hyperbolic_range_eV": 0.09, "absorption_of_a_small_sphere_in_water_um2_per_um3": {"400 to 700 nm": 26, "700 to 1350 nm": 7.5}, "mean_interband_ε2_from_800_to_2500_nm": 21}, "ground_state": {"method": "r²SCAN", "program": "dft", "energy_above_hull_meV_per_atom": 63, "magnetic_order": "none"}, "notes_on_the_results": {"notes": ["The free electrons' plasma energy is 3.74 eV (4.4 across c and 1.5 along c). The plasmon is given for light polarised across c, where the crystal conducts best. That polarisation's ε₁ first rises through zero at 2.27 eV, but with an ε₂ of 4.7 that is too damped to count as a plasmon. With such a loss a zero counts only if its width is under a fifth of its energy, and this one's width is 0.65 eV. The lowest zero that is sharp, or has little loss, is the plasmon at 12.96 eV.", "Up to 8 eV, the mean ε₂ of the transitions between bands has local peaks of 35 at 0.6 eV, 8.0 at 4.4 eV and 7.4 at 7.0 eV. For light polarised across c, the ε₂ of the transitions between bands is already over 1 at 0.3 eV, the lowest energy that is looked at, so no onset is given. A clear window, in which it stays under 1 just above the plasmon, is looked for only where the plasmon lies under 5 eV.", "At 633 nm, by axis, ε is −4.9 + 6.5i across c and 6.9 + 14i along c. Depending on the polarisation, it reflects 56% across c and 42% along c, a contrast of 14 points.", "Between 0.5 and 5 eV, a small sphere of it in water absorbs with its most prominent peak at 2.14 eV, where its cross-section for each volume is 33 μm² per μm³ and ε is −2.1 + 4.9i for the polarisation that absorbs most. By 5 eV that cross-section has risen further, to 52. The sphere's plasmon needs ε₁ near −3.5 and a small ε₂.", "From 0.94 eV to 1.03 eV the crystal is hyperbolic: ε₁ is negative for one polarisation and positive for another, and in both larger in size than ε₂. The loss matters least at 1.00 eV, where ε is −18 + 16i across c and 15 + 15i along c. Its lower end is set by the positive ε₁, and just beyond it ε is 15 + 15i along c. Its upper end is set by the positive ε₁, and just beyond it ε is 16 + 16i along c."]}, "run_times": {"this_property": ["r²SCAN single point with independent-particle optics (6 atoms, 605 k-points, 89 bands, k·p interpolation between the k-points): 48 s on 4 vCPUs (AMD EPYC)."]}}